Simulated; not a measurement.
{"formula": "Ca2ZnWO6", "space_group": "C2/m", "property": "lattice thermal conductivity", "of": {"temperature_K": 300}, "method": {"name": "harmonic phonons by finite displacements in r²SCAN", "program": "Our DFT code for the forces and phonopy 4.13 for the interpolation, with our own scripts for the force constants and sums", "known_error": "In our tests of r²SCAN, 11 of 136 crystals with a measured structure had an imaginary mode, and in 7 crystals whose lowest mode was at 20i to 73i cm⁻¹, VASP's lay within 9 cm⁻¹ of it."}, "notes": ["Wavevectors q are in the reciprocal axes of the conventional cell.", "The values leave out spin–orbit coupling.", "The remaining notes are on the crystal's structure and ground state.", "In a wide-gap oxide of Ti, V, Nb, Ta, Mo or W, the gap in r²SCAN is typically 0 to 15% below the measured edge of absorption, by our tests.", "With spin–orbit coupling a gap in r²SCAN is usually too narrow, so it needn't be nearer the real one than the gap without."], "caution": "Some of these results are doubtful; see the notes after them.", "values": {"conductivity_W_per_m_K": null}, "structure": {"cell": {"a": 9.498, "b": 5.493, "c": 5.497, "beta": 125.02}, "sites": [["Ca", "4i", 0.2499, 0, 0.7313], ["Zn", "2a", 0, 0, 0], ["W", "2d", 0, 0.5, 0.5], ["O", "4i", 0.2648, 0, 0.1642], ["O", "8j", 0.0551, 0.2567, 0.3168]], "relaxed_in": "r²SCAN", "starting_structure": "a calculated one from the Alexandria database"}, "ground_state": {"method": "r²SCAN", "program": "our DFT code", "energy_above_hull_meV_per_atom": 40, "magnetic_order": "none"}, "notes_on_the_results": {"notes": ["No conductivity was calculated, since the Boltzmann equation needs every phonon to be real.", "There are imaginary modes at 3 of the 6 wavevectors that were calculated. The lowest calculated mode is 125i cm⁻¹ at the zone-boundary point q = (1, 0, 0). It has 60% of its kinetic energy on O and 40% on Ca. O moves furthest. So the crystal would distort at 0 K, unless zero-point motion prevents it. Heat can make such a structure stable, which harmonic phonons can't show."]}, "run_times": {"this_property": ["Our DFT code, r²SCAN single point, 85 runs: from 11 s (10 atoms, 128 k-points) to 28 s (20 atoms, 64 k-points) on 4 vCPUs (AMD EPYC), summing to 31 min.", "Our DFT code, r²SCAN DFPT permittivity and Born charges with their ground state (10 atoms, 72 k-points, further k-points of its own for the field's response): 14 s on 16 vCPUs (AMD EPYC).", "phonopy, phonon spectrum and thermal properties from given force constants (10 atoms): 3 s on 4 vCPUs (AMD EPYC).", "phonopy, phonon density of states from given force constants (10 atoms): 2 s on 4 vCPUs (AMD EPYC).", "Together these used 2.1 vCPU-hours."]}}